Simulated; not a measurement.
{"formula": "Zr2Pt2GaSb", "space_group": "I-42d", "property": "point defect", "of": {"defect": "N on Sb's site"}, "method": {"name": "r²SCAN supercell at one k-point, searched from several starting structures in PBEsol, corrected for its size, and set against HSE06's band edges", "program": "VASP 6.6.1, with our DFT code for the band edges and the permittivity, and pydefect 0.10.1 for the correction"}, "notes": ["N₂ is taken as no richer than at 1000 K and 1 bar, and all else is at 0 K.", "The remaining notes are on the crystal's structure and ground state.", "In an intermetallic compound, boride, carbide or silicide of a transition metal, the gap in r²SCAN can be too wide as well as too narrow.", "With spin–orbit coupling a gap in r²SCAN is usually too narrow, so it needn't be nearer the real one than the gap without."], "caution": "Some of these results are doubtful; see the notes after them.", "structure": {"cell": {"a": 6.292, "c": 12.567}, "sites": [["Zr", "8c", 0, 0, 0.2446], ["Pt", "8d", 0.2443, 0.25, 0.125], ["Ga", "4a", 0, 0, 0], ["Sb", "4b", 0, 0, 0.5]], "relaxed_in": "r²SCAN", "starting_structure": "a calculated one from the Open Quantum Materials Database"}, "values": {"host_band_gap_eV": 1.4, "stable_charges": [0, -1, -2, -3, -4], "transition_levels": [{"charges": "0/-1", "above_valence_band_eV": 0.78, "below_conduction_band_eV": 0.62}, {"charges": "-1/-2", "above_valence_band_eV": 1.09, "below_conduction_band_eV": 0.31}, {"charges": "-2/-3", "above_valence_band_eV": 1.17, "below_conduction_band_eV": 0.23}, {"charges": "-3/-4", "above_valence_band_eV": 1.35, "below_conduction_band_eV": 0.05}], "formation_energy_with_fermi_level_at_valence_band_top_eV": {"0": 5.34, "-1": 6.11, "-2": 7.2, "-3": 8.37, "-4": 9.72}, "formation_energy_with_fermi_level_in_mid_gap_eV": 5.34, "growth_for_these_energies": {"favours_the_defect": "most", "chemical_potentials_from_elements_at_0_K_eV": {"N": -2.61, "Sb": -1.19}, "in_equilibrium_with": ["solid ZrN from our own calculations", "solid Pt₂ZrGa from our own calculations"]}, "unpaired_electrons": {"0": 0, "-1": 1, "-2": 0, "-3": 1, "-4": 0}, "capture_of_a_carrier": {"charge_before": -1, "captures": "hole", "zero_phonon_line_eV": 0.78, "relaxation_energy_eV": 0.08, "mean_phonon_energy_meV": null, "huang_rhys_factor": null, "classical_barrier_to_nonradiative_capture_eV": null, "emission_peak_if_radiative_eV": 0.7, "emission_width_at_300_K_eV": 0.15}}, "ground_state": {"method": "r²SCAN", "program": "our DFT code", "energy_above_hull_meV_per_atom": 0, "magnetic_order": "none"}, "notes_on_the_results": {"notes": ["Charges from +2 to −4 were calculated, in a supercell of 60 atoms whose images lie 11.8 Å apart. There, at one mean-value k-point, away from Γ, VASP relaxed 34 defect structures with PBEsol, and then, with r²SCAN, the best at each charge that the defect held. A relaxation stops, often at its first step in the second functional, once it is predicted to gain under 4 meV more in the first or 8 meV in the second, and that gain is counted. One that runs out of steps may have up to 50 meV left. The size correction (after Kumagai and Oba) uses a static permittivity of 20.", "Aligned by the mean electrostatic potential, HSE06's valence-band top lies 0.19 eV below r²SCAN's, and its conduction-band bottom level with r²SCAN's, whose gap is 1.21 eV with the supercell's settings. These values leave out spin–orbit coupling, which narrows the ground state's gap by 0.13 eV. Unless it is said below, a deep level stays put while those edges move, so its depth changes by that edge's shift.", "At a charge of 0, it has 1 Pt at 2.03 Å, 2 Zr at 2.07 Å and 1 Ga at 2.21 Å, where Sb had 4 Pt at 2.74 Å and 6 Zr at 3.15 to 3.21 Å (of which 4 Zr are now 3.83 to 5.21 Å away and 3 Pt are now 3.59 to 4.88 Å away), and lies 2.4 Å off the site. At a charge of −1, with one unpaired electron and 49% of the atoms' spin on three Zr and one Pt, it has 1 Pt at 2.03 Å, 2 Zr at 2.06 to 2.09 Å and 1 Ga at 2.21 Å, where Sb had 4 Pt at 2.74 Å and 6 Zr at 3.15 to 3.21 Å (of which 4 Zr are now 3.73 to 5.18 Å away and 3 Pt are now 3.60 to 4.86 Å away), and lies 2.3 Å off the site. At a charge of −2, it has 1 Pt at 2.03 Å, 2 Zr at 2.06 to 2.09 Å and 1 Ga at 2.22 Å, where Sb had 4 Pt at 2.74 Å and 6 Zr at 3.15 to 3.21 Å (of which 4 Zr are now 3.62 to 5.15 Å away and 3 Pt are now 3.59 to 4.85 Å away), and lies 2.3 Å off the site. At a charge of −3, with one unpaired electron and 61% of the atoms' spin on five Zr and one Pt, it has 3 Zr at 2.06 to 2.20 Å and 1 Pt at 2.28 Å, where Sb had 4 Pt at 2.74 Å and 6 Zr at 3.15 to 3.21 Å (of which 3 Zr are now 3.92 to 4.55 Å away and 3 Pt are now 3.17 to 4.33 Å away), and lies 1.7 Å off the site, and one Zr atom has moved 1.0 Å towards the defect's site. At a charge of −4, it has 3 Zr at 2.08 to 2.18 Å and 1 Pt at 2.28 Å, where Sb had 4 Pt at 2.74 Å and 6 Zr at 3.15 to 3.21 Å (of which 3 Zr are now 3.93 to 4.59 Å away and 3 Pt are now 3.20 to 4.38 Å away), and lies 1.7 Å off the site, and one Zr atom has moved 1.0 Å towards the defect's site.", "At a charge of −1 the defect can capture a hole from the valence-band top, which frees 0.78 eV. The atoms then move, by 1.6 amu^½ Å in mass-weighted distance, and give 0.08 eV to phonons, so the emission peaks at 0.70 eV. Of that relaxation, 0.02 eV is the correction for the cell's size, mostly for the ions' polarisation beyond it. The motion and its forces are only those within the cell. They relax too little within the cell for the phonons' energy to be told from noise, but by a classical estimate the band is 0.15 eV wide at half its height at 300 K. As it came, that energy is 20 meV, for a Huang–Rhys factor of 3.9, which is only for information. The two states' parabolas cross 1.5 eV up, which is the classical barrier to capture without light. Any error in HSE06's gap passes into these energies. With so little relaxation the barrier can't be told from noise either. In our tests in GaN, this method's emission peaks were 0.15 to 0.9 eV too low.", "That near the conduction-band bottom, and at so high a charge, (−2/−3) and (−3/−4) may not lie in the gap at all, given the error of the correction for the cell's size.", "These further numbers aren't settled. A state at a charge of +1 isn't counted, since a carrier is too loosely held for this method to be trusted on its energy. If it is counted, then by r²SCAN's own states, at +2, +1, 0, −1, −2, −3 and −4, (+1/0) lies 0.03 eV above the valence-band top. A carrier in a wide orbital is counted from its band edge there, and moves with it from r²SCAN to HSE06. The energy of so spread a hole depends on the cell. At its one k-point, the perfect crystal's highest filled level lies 0.11 eV below the valence-band top.", "With the Fermi level at the valence-band top, the formation energy is 6.34 eV at a charge of +2. By these runs that charge is never stable, and in a larger cell the defect may not keep it.", "The size correction reaches 2.0 eV, so the energy at a charge of −4 is less sure. The charges −2 and −3 are stable by 0.09 eV at most, which is within this method's error, so they may not all be stable. At a charge of 0, −1 and −2 it has moved so far that it is really an interstitial beside a vacancy. An electron that might trap itself beside it wasn't sought. Only the nearest neighbours are listed, so longer bonds may be left out."], "on_the_method": {"known_error": "This sort of defect wasn't checked systematically, but donors' levels deeper than 0.1 eV were 0.4 eV from measured ones on average, and anion vacancies' 0.6 eV; formation energies were 0.5 eV off for Schottky and Frenkel pairs, nearly all in halides, and a like calculation of neutral oxygen vacancies was 0.8 eV off."}}, "run_times": {"this_property": ["Our DFT code, r²SCAN single point (12 atoms, 36 k-points): 10 s on 4 vCPUs (AMD EPYC).", "Our DFT code, HSE06 single point with band energies (12 atoms, 75 k-points, bands at 2 k-points): 2.3 min on 16 vCPUs (AMD EPYC).", "Our DFT code, r²SCAN single point with band energies (12 atoms, 75 k-points, bands at 4 k-points): 13 s on 4 vCPUs (AMD EPYC).", "Our DFT code, r²SCAN DFPT Γ-point phonons, permittivity and Born charges with their ground state (12 atoms, 5×5×5 k-mesh, further k-points of its own for the field's response): 69 s on 16 vCPUs (AMD EPYC).", "pydefect, finite-size charge corrections, 39 runs: 1 to 3 s each on 4 vCPUs, summing to 85 s.", "Its runs, timed or not, include those on the perfect crystal, and any on an element, but not those behind its hull of competing phases."]}}